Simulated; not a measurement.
{"material": "NiP₃ on Si(111)", "family": "metallic compounds on silicon and germanium", "design": {"semiconductor": "Si", "face": "(111)", "contact": "NiP3"}, "name": "NiP₃ on Si(111)", "semiconductor": "Si", "semiconductor_face": "(111)", "contact": "NiP3", "contact_structure": "relaxed from COD 1526484", "contact_space_group": "Im-3", "spin": "none, so any magnetic order is left out", "terminating_element": null, "segregated_element": null, "method": "Periodic cells of alternating semiconductor and contact, each with two interfaces and its own orientation of the contact, which takes the strain. The learned potential PET-MAD chose each cell's endings and arrangement. Our DFT code then relaxed all but the semiconductor's middle in r²SCAN (PAW, 480 eV). A barrier joins r²SCAN's Fermi level to the bulk's HSE06 band edges through the electrostatic potential in that middle, with spin–orbit coupling in the valence edge. It and the interface energy are means of the cell's two interfaces. The interface energy is against the bulk semiconductor and the strained contact, whose strain energy is the learned potential's, at the chemical potentials given, which are in the middle of any range that is left free, and against the pure element for any added atoms. That with no reservoir has each cell at the potentials that favour it least, of those that the two crystals allow. A relaxation has settled once its forces are under 0.12 eV/Å and the next step promises under 0.03 eV, or once they are under 0.35 eV/Å and two steps have gained under 0.03 eV.", "check_against_measurements": {"summary": "This method failed its comparison with measurements on such contacts. Against published barriers of 12 compound contacts on Si and Ge, half of them sputtered nitrides and most with one reading, it was 0.30 eV off (root mean square). The difference between two contacts was 0.36 eV off, which is worse than the 0.26 eV of predicting none, and had the right sign in only 7 of 18 pairs that differ by 0.2 eV or more. Three of the nitrides, including the worst miss, had an amorphous layer at the interface, which the calculation lacks, but it fails without them too. SiGe and interface energies are unchecked. So these values are this method's, and aren't known to be a real contact's.", "properties": {}}, "notes": ["every interface is clean and at 0 K; the search lets the outer 3 to 4 Å of each crystal mix, which for a reactive metal can take up most or all of the contact, as that may be only 11 Å thick", "the search is short and can miss the lowest arrangement, and the barriers have no image lowering or band bending", "the k-mesh is shifted to leave out the zone's centre, so states at a band's very edge aren't sampled; a negative barrier means that the Fermi level lies in the band, and its size is rough", "VASP supplied the band edges' small steps from the k-mesh to the true extrema, and the spin–orbit shift"], "electron_barrier_eV": 0.43, "hole_barrier_eV": 0.68, "hse06_band_gap_eV": 1.12, "interface_energy_J_per_m2": 0.74, "interface_energy_with_no_reservoir_J_per_m2": 0.82, "values_are": "means over the cells", "cells_without_a_result": 0, "barrier_standard_error_eV": 0.1, "barrier_standard_error_is": "from the 0.14 eV by which such a contact's cells usually scatter", "chemical_potentials_against_the_elements_eV": {"Si": 0.0, "Ni": -0.67, "P": -0.22}, "cells": [{"contact_face": "(211)", "contact_strains_percent": [4.7, -1.3], "area_angstrom2": 76.9, "formula": "Ni18P56Si83", "electron_barrier_eV": 0.36, "hole_barrier_eV": 0.76, "interface_energy_J_per_m2": 0.66, "rough_electron_barriers_at_the_semiconductors_upper_and_lower_faces_from_the_field_in_its_middle_eV": [0.51, 0.22], "k_mesh": [4, 2, 1], "largest_force_eV_per_angstrom": 0.087, "relaxation_settled": true, "thickest_mixed_layer_angstrom": 1.2, "contact_atoms": 74, "contact_atoms_over_3.6_angstrom_from_the_semiconductors": 41, "structure_from_the_learned_potential": {"lattice_angstrom": [[0.0, 6.662, 0.0], [-11.539, 0.0, 0.0], [3.864, -0.21, 36.757]], "species": ["P", "P", "P", "P", "P", "Ni", "Ni", "P", "P", "P", "Ni", "P", "Ni", "P", "P", "P", "Si", "P", "Si", "Si", "Si", "Si", "Si", "P", "Si", "Si", "Si", "Si", "Si", "Si", "Si", "Si", "Si", "Si", "Si", "Si", "Si", "Si", "Si", "Si", "Si", "Si", "Si", "Si", "Si", "Si", "Si", "Si", "Si", "Si", "Si", "Si", "Si", "Si", "Si", "Si", "Si", "Si", "Si", "Si", "Si", "Si", "Si", "Si", "Si", "Si", "Si", "Si", "Si", "Si", "Si", "Si", "Si", "Si", "Si", "Si", "Si", "Si", "Si", "Si", "Si", "Si", "Si", "Si", "Si", "Si", "Si", "Si", "Si", "Si", "Si", "Si", "Si", "Si", "Si", "Si", "P", "Si", "Si", "Si", "P", "Si", "P", "P", "Si", "Ni", "P", "Ni", "P", "P", "P", "P", "P", "Ni", "Ni", "P", "P", "P", "P", "P", "P", "Ni", "Ni", "P", "P", "P", "P", "P", "P", "Ni", "Ni", "P", "P", "P", "P", "P", "P", "Ni", "Ni", "P", "P", "P", "P", "P", "P", "Ni", "Ni", "P", "P", "P", "P", "P", "P", "Ni", "Ni", "P", "P"], "cartesian_positions_angstrom": [[-5.75, 3.74, -14.644], [-10.79, 6.452, -14.175], [-9.51, 2.913, -14.055], [-7.417, 5.105, -13.857], [-4.115, 5.026, -13.737], [-5.824, 1.739, -13.787], [0.015, 1.842, -13.733], [-2.058, 0.751, -13.53], [-0.908, 3.869, -13.218], [-5.788, 6.346, -12.941], [-8.778, 4.199, -12.432], [-10.736, 5.118, -12.324], [-2.878, 4.059, -12.197], [-4.473, 2.453, -12.0], [-2.245, 6.136, -11.694], [-11.446, 1.918, -11.387], [-7.002, 5.162, -11.358], [-7.807, 1.896, -11.282], [-0.172, 6.452, -10.722], [-9.603, 3.079, -10.623], [-1.903, 2.83, -10.559], [-3.406, 0.999, -10.536], [-6.056, 3.187, -10.546], [-8.235, 6.653, -10.255], [-3.825, 0.099, -8.34], [-0.01, 6.6, -8.318], [-9.624, 3.322, -8.273], [-1.868, 3.317, -8.258], [-5.749, 3.333, -8.229], [-7.687, 0.015, -8.1], [-3.807, 4.488, -7.542], [-1.896, 1.107, -7.449], [-11.521, 4.43, -7.455], [-9.654, 1.106, -7.453], [-7.69, 4.419, -7.455], [-5.732, 1.127, -7.442], [-5.77, 1.11, -5.104], [-7.693, 4.442, -5.104], [-1.923, 1.11, -5.104], [-3.846, 4.442, -5.104], [-9.616, 1.11, -5.104], [0.0, 4.442, -5.104], [-3.846, 2.221, -4.318], [-5.77, 5.552, -4.318], [0.0, 2.221, -4.318], [-1.923, 5.552, -4.318], [-7.693, 2.221, -4.318], [-9.616, 5.552, -4.318], [-3.846, 2.221, -1.963], [-5.77, 5.552, -1.963], [0.0, 2.221, -1.963], [-1.923, 5.552, -1.963], [-7.693, 2.221, -1.963], [-9.616, 5.552, -1.963], [-1.923, 3.331, -1.178], [-3.846, 6.662, -1.178], [-9.616, 3.331, -1.178], [0.0, 6.662, -1.178], [-5.77, 3.331, -1.178], [-7.693, 6.662, -1.178], [-1.923, 3.331, 1.178], [-3.846, 6.662, 1.178], [-9.616, 3.331, 1.178], [0.0, 6.662, 1.178], [-5.77, 3.331, 1.178], [-7.693, 6.662, 1.178], [0.0, 4.442, 1.963], [-1.923, 1.11, 1.963], [-7.693, 4.442, 1.963], [-9.616, 1.11, 1.963], [-3.846, 4.442, 1.963], [-5.77, 1.11, 1.963], [0.0, 4.442, 4.318], [-1.923, 1.11, 4.318], [-7.693, 4.442, 4.318], [-9.616, 1.11, 4.318], [-3.846, 4.442, 4.318], [-5.77, 1.11, 4.318], [-9.616, 5.552, 5.104], [0.0, 2.221, 5.104], [-5.77, 5.552, 5.104], [-7.693, 2.221, 5.104], [-1.923, 5.552, 5.104], [-3.846, 2.221, 5.104], [-1.955, 5.587, 7.444], [-7.675, 2.192, 7.434], [-3.811, 2.245, 7.435], [-11.52, 2.231, 7.45], [-9.645, 5.484, 7.498], [-5.776, 5.488, 7.551], [-7.73, 6.642, 8.203], [-0.042, 0.004, 8.208], [-3.864, 0.046, 8.228], [-1.893, 3.406, 8.251], [-9.572, 3.228, 8.33], [-5.745, 3.204, 8.341], [-8.277, 0.23, 10.344], [-4.027, 0.756, 10.466], [-0.022, 0.551, 10.48], [-9.793, 2.141, 10.512], [-5.323, 2.644, 10.547], [-1.711, 3.645, 10.611], [-1.993, 1.529, 11.25], [-11.159, 3.914, 11.481], [-6.521, 0.918, 11.586], [-4.811, 6.112, 12.08], [-2.892, 4.978, 12.089], [-10.655, 5.962, 12.158], [-7.765, 3.621, 12.514], [-9.731, 1.285, 12.658], [-1.145, 6.162, 13.036], [-11.366, 2.633, 13.358], [-6.113, 4.888, 13.391], [-1.945, 1.568, 13.552], [-7.655, 1.61, 13.599], [-9.323, 4.905, 13.562], [-4.013, 0.524, 13.806], [-2.808, 3.638, 13.932], [-7.683, 6.18, 14.387], [-5.643, 1.778, 14.65], [-1.148, 4.892, 14.87], [-4.833, 3.82, 15.101], [-10.588, 3.798, 15.141], [-8.532, 2.713, 15.338], [-4.019, 5.865, 15.62], [-1.923, 1.423, 15.776], [-6.866, 3.992, 16.224], [-5.644, 0.456, 16.496], [-0.292, 2.672, 16.679], [-7.694, 6.037, 16.688], [-1.939, 6.018, 16.692], [-3.574, 2.715, 16.691], [-9.771, 4.95, 16.899], [-8.531, 1.432, 17.15], [-1.942, 3.952, 17.59], [-11.402, 6.182, 17.793], [-6.879, 2.702, 18.034], [-10.585, 1.582, 18.277], [-4.816, 1.589, 18.266], [-2.755, 0.469, 18.487], [-9.768, 3.649, 18.751], [-7.704, 5.886, 18.953], [-1.093, 1.725, 19.388], [-11.402, 4.881, 19.643], [-6.079, 0.477, 19.844], [-1.924, 3.777, 19.845], [-7.713, 3.818, 19.844], [-9.354, 0.493, 19.882], [-4.004, 2.72, 20.048], [-2.738, 5.852, 20.29], [-7.729, 1.763, 20.779], [-5.654, 3.988, 20.865], [-1.072, 0.462, 21.208], [-4.824, 6.032, 21.372], [-10.567, 5.998, 21.436], [-8.551, 4.956, 21.702], [-4.001, 1.419, 21.911]]}, "structure_relaxed_in_r2scan": {"lattice_angstrom": [[0.0, 6.662, 0.0], [-11.539, 0.0, 0.0], [3.895, -0.231, 36.747]], "species": ["P", "P", "P", "P", "P", "Ni", "Ni", "P", "P", "P", "Ni", "P", "Ni", "P", "P", "P", "Si", "P", "Si", "Si", "Si", "Si", "Si", "P", "Si", "Si", "Si", "Si", "Si", "Si", "Si", "Si", "Si", "Si", "Si", "Si", "Si", "Si", "Si", "Si", "Si", "Si", "Si", "Si", "Si", "Si", "Si", "Si", "Si", "Si", "Si", "Si", "Si", "Si", "Si", "Si", "Si", "Si", "Si", "Si", "Si", "Si", "Si", "Si", "Si", "Si", "Si", "Si", "Si", "Si", "Si", "Si", "Si", "Si", "Si", "Si", "Si", "Si", "Si", "Si", "Si", "Si", "Si", "Si", "Si", "Si", "Si", "Si", "Si", "Si", "Si", "Si", "Si", "Si", "Si", "Si", "P", "Si", "Si", "Si", "P", "Si", "P", "P", "Si", "Ni", "P", "Ni", "P", "P", "P", "P", "P", "Ni", "Ni", "P", "P", "P", "P", "P", "P", "Ni", "Ni", "P", "P", "P", "P", "P", "P", "Ni", "Ni", "P", "P", "P", "P", "P", "P", "Ni", "Ni", "P", "P", "P", "P", "P", "P", "Ni", "Ni", "P", "P", "P", "P", "P", "P", "Ni", "Ni", "P", "P"], "cartesian_positions_angstrom": [[-5.795, 3.746, -14.614], [-10.778, 6.494, -14.168], [-9.543, 2.945, -14.036], [-7.446, 5.153, -13.818], [-4.139, 5.021, -13.739], [-5.833, 1.744, -13.763], [0.003, 1.871, -13.722], [-1.98, 0.654, -13.534], [-0.931, 3.881, -13.244], [-5.778, 6.34, -12.925], [-8.807, 4.226, -12.392], [-10.748, 5.135, -12.352], [-2.885, 4.057, -12.204], [-4.451, 2.444, -12.011], [-2.244, 6.106, -11.658], [-11.435, 1.922, -11.373], [-6.97, 5.13, -11.356], [-7.802, 1.905, -11.242], [-0.18, 6.449, -10.705], [-9.588, 3.07, -10.602], [-1.905, 2.848, -10.56], [-3.396, 1.0, -10.534], [-6.021, 3.169, -10.543], [-8.229, 6.626, -10.287], [-3.833, 0.097, -8.334], [-0.007, 6.606, -8.307], [-9.624, 3.331, -8.264], [-1.864, 3.327, -8.258], [-5.739, 3.336, -8.23], [-7.685, 0.012, -8.123], [-3.802, 4.488, -7.54], [-1.901, 1.112, -7.454], [-11.522, 4.432, -7.447], [-9.647, 1.106, -7.456], [-7.684, 4.42, -7.457], [-5.737, 1.127, -7.441], [-5.77, 1.11, -5.104], [-7.693, 4.442, -5.104], [-1.923, 1.11, -5.104], [-3.846, 4.442, -5.104], [-9.616, 1.11, -5.104], [0.0, 4.442, -5.104], [-3.846, 2.221, -4.318], [-5.77, 5.552, -4.318], [0.0, 2.221, -4.318], [-1.923, 5.552, -4.318], [-7.693, 2.221, -4.318], [-9.616, 5.552, -4.318], [-3.846, 2.221, -1.963], [-5.77, 5.552, -1.963], [0.0, 2.221, -1.963], [-1.923, 5.552, -1.963], [-7.693, 2.221, -1.963], [-9.616, 5.552, -1.963], [-1.923, 3.331, -1.178], [-3.846, 6.662, -1.178], [-9.616, 3.331, -1.178], [0.0, 6.662, -1.178], [-5.77, 3.331, -1.178], [-7.693, 6.662, -1.178], [-1.923, 3.331, 1.178], [-3.846, 6.662, 1.178], [-9.616, 3.331, 1.178], [0.0, 6.662, 1.178], [-5.77, 3.331, 1.178], [-7.693, 6.662, 1.178], [0.0, 4.442, 1.963], [-1.923, 1.11, 1.963], [-7.693, 4.442, 1.963], [-9.616, 1.11, 1.963], [-3.846, 4.442, 1.963], [-5.77, 1.11, 1.963], [0.0, 4.442, 4.318], [-1.923, 1.11, 4.318], [-7.693, 4.442, 4.318], [-9.616, 1.11, 4.318], [-3.846, 4.442, 4.318], [-5.77, 1.11, 4.318], [-9.616, 5.552, 5.104], [0.0, 2.221, 5.104], [-5.77, 5.552, 5.104], [-7.693, 2.221, 5.104], [-1.923, 5.552, 5.104], [-3.846, 2.221, 5.104], [-1.943, 5.583, 7.448], [-7.664, 2.193, 7.428], [-3.81, 2.235, 7.437], [-11.508, 2.227, 7.445], [-9.627, 5.486, 7.493], [-5.762, 5.49, 7.546], [-7.711, 6.642, 8.194], [-0.024, -0.006, 8.202], [-3.851, 0.035, 8.242], [-1.89, 3.389, 8.245], [-9.562, 3.231, 8.313], [-5.736, 3.209, 8.334], [-8.293, 0.243, 10.333], [-4.036, 0.751, 10.48], [0.015, 0.535, 10.477], [-9.775, 2.154, 10.477], [-5.329, 2.63, 10.537], [-1.703, 3.624, 10.613], [-1.978, 1.501, 11.25], [-11.156, 3.916, 11.49], [-6.519, 0.911, 11.58], [-4.804, 6.113, 12.099], [-2.9, 4.965, 12.099], [-10.653, 5.95, 12.179], [-7.76, 3.625, 12.536], [-9.723, 1.268, 12.634], [-1.136, 6.138, 13.06], [-11.375, 2.618, 13.372], [-6.114, 4.892, 13.394], [-1.937, 1.553, 13.542], [-7.664, 1.606, 13.591], [-9.313, 4.901, 13.572], [-3.98, 0.514, 13.798], [-2.823, 3.628, 13.92], [-7.69, 6.192, 14.378], [-5.633, 1.766, 14.618], [-1.161, 4.865, 14.883], [-4.846, 3.826, 15.079], [-10.587, 3.802, 15.127], [-8.523, 2.697, 15.345], [-4.022, 5.86, 15.624], [-1.931, 1.415, 15.781], [-6.872, 3.988, 16.231], [-5.665, 0.456, 16.484], [-0.291, 2.672, 16.678], [-7.693, 6.034, 16.675], [-1.953, 6.014, 16.698], [-3.59, 2.721, 16.671], [-9.783, 4.956, 16.907], [-8.523, 1.419, 17.146], [-1.958, 3.957, 17.593], [-11.401, 6.174, 17.797], [-6.877, 2.714, 18.029], [-10.589, 1.584, 18.268], [-4.826, 1.593, 18.249], [-2.77, 0.47, 18.497], [-9.762, 3.64, 18.75], [-7.704, 5.883, 18.954], [-1.104, 1.742, 19.391], [-11.394, 4.867, 19.64], [-6.082, 0.479, 19.846], [-1.943, 3.786, 19.857], [-7.709, 3.828, 19.846], [-9.357, 0.499, 19.875], [-4.002, 2.717, 20.042], [-2.731, 5.868, 20.292], [-7.723, 1.76, 20.755], [-5.64, 4.002, 20.867], [-1.072, 0.49, 21.208], [-4.811, 6.042, 21.394], [-10.58, 5.982, 21.43], [-8.559, 4.985, 21.697], [-4.006, 1.439, 21.926]]}}, {"contact_face": "(211)", "contact_strains_percent": [4.7, -1.3], "area_angstrom2": 76.9, "formula": "Ni20P55Si84", "electron_barrier_eV": 0.51, "hole_barrier_eV": 0.61, "interface_energy_J_per_m2": 0.82, "rough_electron_barriers_at_the_semiconductors_upper_and_lower_faces_from_the_field_in_its_middle_eV": [0.58, 0.43], "k_mesh": [4, 2, 1], "largest_force_eV_per_angstrom": 0.081, "relaxation_settled": true, "thickest_mixed_layer_angstrom": 0.4, "contact_atoms": 75, "contact_atoms_over_3.6_angstrom_from_the_semiconductors": 46, "structure_from_the_learned_potential": {"lattice_angstrom": [[0.0, 6.662, 0.0], [-11.539, 0.0, 0.0], [3.772, 0.604, 36.741]], "species": ["P", "P", "P", "P", "Ni", "P", "Ni", "P", "P", "P", "P", "P", "Ni", "Ni", "P", "P", "P", "Si", "Si", "Si", "Si", "Si", "Si", "P", "Si", "Si", "Si", "Si", "Si", "Si", "Si", "Si", "Si", "Si", "Si", "Si", "Si", "Si", "Si", "Si", "Si", "Si", "Si", "Si", "Si", "Si", "Si", "Si", "Si", "Si", "Si", "Si", "Si", "Si", "Si", "Si", "Si", "Si", "Si", "Si", "Si", "Si", "Si", "Si", "Si", "Si", "Si", "Si", "Si", "Si", "Si", "Si", "Si", "Si", "Si", "Si", "Si", "Si", "Si", "Si", "Si", "Si", "Si", "Si", "Si", "Si", "Si", "Si", "Si", "Si", "Si", "Si", "Si", "Si", "Si", "Si", "Ni", "Ni", "Si", "Si", "Si", "Si", "Si", "Si", "P", "P", "P", "Ni", "Ni", "P", "P", "P", "P", "P", "Ni", "Ni", "P", "P", "P", "P", "P", "P", "P", "Ni", "Ni", "P", "P", "P", "P", "P", "P", "Ni", "Ni", "P", "P", "P", "P", "P", "P", "Ni", "Ni", "P", "P", "P", "P", "P", "P", "Ni", "Ni", "P", "P", "P", "P", "P", "P", "Ni", "Ni", "P", "P"], "cartesian_positions_angstrom": [[-11.309, 6.091, -14.604], [-6.399, 3.579, -14.04], [-7.592, 0.445, -13.981], [-1.428, 4.873, -13.691], [-11.283, 1.443, -13.769], [-9.646, 4.856, -13.67], [-5.542, 1.504, -13.64], [-3.422, 2.529, -13.408], [-4.712, 6.107, -13.123], [-11.306, 3.518, -12.989], [-1.777, 1.25, -12.576], [-6.494, 4.941, -12.2], [-8.454, 6.048, -12.256], [-2.627, 5.926, -12.078], [-10.419, 0.301, -11.934], [-3.321, 3.89, -11.556], [-5.727, 1.475, -11.314], [-11.286, 3.543, -10.774], [-5.425, 3.591, -10.669], [-0.392, 5.877, -10.67], [-7.972, 0.857, -10.612], [-3.609, 0.624, -10.498], [-1.934, 2.474, -10.477], [-9.081, 3.027, -10.395], [-0.087, 6.594, -8.356], [-7.751, 0.113, -8.324], [-5.735, 3.433, -8.297], [-3.877, 0.037, -8.231], [-1.939, 3.263, -8.197], [-9.528, 3.291, -8.187], [-5.807, 1.177, -7.492], [-11.532, 4.404, -7.491], [-7.662, 4.529, -7.489], [-9.695, 1.072, -7.458], [-3.823, 4.47, -7.459], [-1.94, 1.063, -7.416], [-5.77, 1.11, -5.104], [-7.693, 4.442, -5.104], [-1.923, 1.11, -5.104], [-3.846, 4.442, -5.104], [-9.616, 1.11, -5.104], [0.0, 4.442, -5.104], [-3.846, 2.221, -4.318], [-5.77, 5.552, -4.318], [0.0, 2.221, -4.318], [-1.923, 5.552, -4.318], [-7.693, 2.221, -4.318], [-9.616, 5.552, -4.318], [-3.846, 2.221, -1.963], [-5.77, 5.552, -1.963], [0.0, 2.221, -1.963], [-1.923, 5.552, -1.963], [-7.693, 2.221, -1.963], [-9.616, 5.552, -1.963], [-1.923, 3.331, -1.178], [-3.846, 6.662, -1.178], [-9.616, 3.331, -1.178], [0.0, 6.662, -1.178], [-5.77, 3.331, -1.178], [-7.693, 6.662, -1.178], [-1.923, 3.331, 1.178], [-3.846, 6.662, 1.178], [-9.616, 3.331, 1.178], [0.0, 6.662, 1.178], [-5.77, 3.331, 1.178], [-7.693, 6.662, 1.178], [0.0, 4.442, 1.963], [-1.923, 1.11, 1.963], [-7.693, 4.442, 1.963], [-9.616, 1.11, 1.963], [-3.846, 4.442, 1.963], [-5.77, 1.11, 1.963], [0.0, 4.442, 4.318], [-1.923, 1.11, 4.318], [-7.693, 4.442, 4.318], [-9.616, 1.11, 4.318], [-3.846, 4.442, 4.318], [-5.77, 1.11, 4.318], [-9.616, 5.552, 5.104], [0.0, 2.221, 5.104], [-5.77, 5.552, 5.104], [-7.693, 2.221, 5.104], [-1.923, 5.552, 5.104], [-3.846, 2.221, 5.104], [-11.525, 2.211, 7.441], [-7.668, 2.209, 7.468], [-5.814, 5.546, 7.469], [-1.988, 5.58, 7.417], [-9.726, 5.591, 7.519], [-3.809, 2.223, 7.51], [-9.595, 3.346, 8.191], [-5.74, 3.325, 8.242], [-7.744, 6.627, 8.268], [-1.863, 3.38, 8.205], [-3.903, 6.641, 8.295], [-0.158, 0.041, 8.403], [-3.632, 1.283, 10.195], [-1.39, 6.437, 10.49], [-9.565, 2.945, 10.498], [-5.357, 2.792, 10.502], [-1.572, 4.143, 10.402], [-7.723, 6.625, 10.647], [-11.14, 1.131, 10.683], [-3.548, 5.76, 10.609], [-7.447, 2.087, 11.28], [-9.733, 6.304, 11.62], [-2.939, 2.795, 11.63], [-4.626, 4.329, 12.069], [-10.36, 4.284, 12.174], [-6.607, 5.317, 12.159], [-11.323, 2.372, 12.61], [-1.673, 0.034, 12.625], [-8.334, 4.112, 13.107], [-9.648, 1.044, 13.412], [-7.504, 2.074, 13.587], [-1.823, 2.069, 13.623], [-3.365, 5.462, 13.533], [-0.1, 5.367, 13.632], [-5.435, 3.153, 13.819], [-6.675, 0.008, 13.976], [-1.77, 4.145, 14.474], [-3.822, 1.91, 14.696], [-8.315, 5.418, 14.912], [-4.634, 6.524, 15.154], [-10.407, 6.529, 15.189], [-0.936, 0.975, 15.392], [-5.437, 4.467, 15.651], [-7.535, 2.233, 15.819], [-2.587, 6.36, 16.299], [-3.818, 3.219, 16.538], [-9.169, 0.995, 16.723], [-7.51, 4.301, 16.726], [-1.76, 4.308, 16.755], [-5.888, 0.948, 16.74], [-11.226, 5.392, 16.963], [-0.93, 2.251, 17.202], [-7.516, 6.364, 17.626], [-9.595, 4.15, 17.841], [-2.572, 0.979, 18.109], [-10.411, 2.09, 18.322], [-4.628, 2.085, 18.312], [-6.689, 3.195, 18.531], [-11.225, 6.693, 18.817], [-1.748, 4.468, 19.018], [-8.353, 1.913, 19.409], [-9.601, 5.442, 19.7], [-3.373, 3.22, 19.899], [-1.746, 6.538, 19.925], [-7.527, 6.521, 19.878], [-0.102, 3.186, 19.94], [-5.453, 0.942, 20.071], [-6.696, 4.472, 20.344], [-1.732, 1.949, 20.852], [-3.816, 6.373, 20.956], [-8.37, 3.179, 21.214], [-4.636, 4.328, 21.455], [-10.416, 4.311, 21.512], [-0.962, 5.43, 21.788], [-5.445, 2.272, 21.892]]}, "structure_relaxed_in_r2scan": {"lattice_angstrom": [[0.0, 6.662, 0.0], [-11.539, 0.0, 0.0], [3.783, 0.596, 36.748]], "species": ["P", "P", "P", "P", "Ni", "P", "Ni", "P", "P", "P", "P", "P", "Ni", "Ni", "P", "P", "P", "Si", "Si", "Si", "Si", "Si", "Si", "P", "Si", "Si", "Si", "Si", "Si", "Si", "Si", "Si", "Si", "Si", "Si", "Si", "Si", "Si", "Si", "Si", "Si", "Si", "Si", "Si", "Si", "Si", "Si", "Si", "Si", "Si", "Si", "Si", "Si", "Si", "Si", "Si", "Si", "Si", "Si", "Si", "Si", "Si", "Si", "Si", "Si", "Si", "Si", "Si", "Si", "Si", "Si", "Si", "Si", "Si", "Si", "Si", "Si", "Si", "Si", "Si", "Si", "Si", "Si", "Si", "Si", "Si", "Si", "Si", "Si", "Si", "Si", "Si", "Si", "Si", "Si", "Si", "Ni", "Ni", "Si", "Si", "Si", "Si", "Si", "Si", "P", "P", "P", "Ni", "Ni", "P", "P", "P", "P", "P", "Ni", "Ni", "P", "P", "P", "P", "P", "P", "P", "Ni", "Ni", "P", "P", "P", "P", "P", "P", "Ni", "Ni", "P", "P", "P", "P", "P", "P", "Ni", "Ni", "P", "P", "P", "P", "P", "P", "Ni", "Ni", "P", "P", "P", "P", "P", "P", "Ni", "Ni", "P", "P"], "cartesian_positions_angstrom": [[-11.317, 6.108, -14.598], [-6.4, 3.568, -14.028], [-7.603, 0.449, -13.953], [-1.429, 4.859, -13.703], [-11.294, 1.463, -13.769], [-9.65, 4.85, -13.674], [-5.539, 1.502, -13.614], [-3.423, 2.522, -13.438], [-4.707, 6.098, -13.133], [-11.309, 3.542, -12.978], [-1.768, 1.247, -12.601], [-6.478, 4.941, -12.201], [-8.451, 6.039, -12.239], [-2.599, 5.906, -12.082], [-10.414, 0.344, -11.899], [-3.306, 3.881, -11.557], [-5.712, 1.467, -11.312], [-11.295, 3.535, -10.752], [-5.409, 3.584, -10.665], [-0.422, 5.868, -10.678], [-7.965, 0.832, -10.599], [-3.589, 0.586, -10.486], [-1.934, 2.468, -10.461], [-9.074, 3.019, -10.413], [-0.091, 6.603, -8.364], [-7.742, 0.108, -8.31], [-5.74, 3.433, -8.287], [-3.881, 0.039, -8.212], [-1.956, 3.28, -8.205], [-9.538, 3.294, -8.204], [-5.808, 1.179, -7.481], [-11.537, 4.408, -7.496], [-7.673, 4.522, -7.489], [-9.696, 1.072, -7.462], [-3.831, 4.47, -7.448], [-1.94, 1.078, -7.411], [-5.77, 1.11, -5.104], [-7.693, 4.442, -5.104], [-1.923, 1.11, -5.104], [-3.846, 4.442, -5.104], [-9.616, 1.11, -5.104], [0.0, 4.442, -5.104], [-3.846, 2.221, -4.318], [-5.77, 5.552, -4.318], [0.0, 2.221, -4.318], [-1.923, 5.552, -4.318], [-7.693, 2.221, -4.318], [-9.616, 5.552, -4.318], [-3.846, 2.221, -1.963], [-5.77, 5.552, -1.963], [0.0, 2.221, -1.963], [-1.923, 5.552, -1.963], [-7.693, 2.221, -1.963], [-9.616, 5.552, -1.963], [-1.923, 3.331, -1.178], [-3.846, 6.662, -1.178], [-9.616, 3.331, -1.178], [0.0, 6.662, -1.178], [-5.77, 3.331, -1.178], [-7.693, 6.662, -1.178], [-1.923, 3.331, 1.178], [-3.846, 6.662, 1.178], [-9.616, 3.331, 1.178], [0.0, 6.662, 1.178], [-5.77, 3.331, 1.178], [-7.693, 6.662, 1.178], [0.0, 4.442, 1.963], [-1.923, 1.11, 1.963], [-7.693, 4.442, 1.963], [-9.616, 1.11, 1.963], [-3.846, 4.442, 1.963], [-5.77, 1.11, 1.963], [0.0, 4.442, 4.318], [-1.923, 1.11, 4.318], [-7.693, 4.442, 4.318], [-9.616, 1.11, 4.318], [-3.846, 4.442, 4.318], [-5.77, 1.11, 4.318], [-9.616, 5.552, 5.104], [0.0, 2.221, 5.104], [-5.77, 5.552, 5.104], [-7.693, 2.221, 5.104], [-1.923, 5.552, 5.104], [-3.846, 2.221, 5.104], [-11.531, 2.195, 7.44], [-7.67, 2.214, 7.469], [-5.814, 5.557, 7.472], [-2.004, 5.587, 7.417], [-9.734, 5.582, 7.514], [-3.834, 2.246, 7.461], [-9.604, 3.337, 8.193], [-5.745, 3.338, 8.257], [-7.754, 6.626, 8.256], [-1.882, 3.366, 8.168], [-3.915, 6.683, 8.28], [-0.159, 0.021, 8.402], [-3.615, 1.215, 10.272], [-1.332, 6.406, 10.507], [-9.543, 2.976, 10.507], [-5.337, 2.759, 10.509], [-1.62, 4.136, 10.345], [-7.728, 6.624, 10.643], [-11.139, 1.152, 10.695], [-3.506, 5.688, 10.592], [-7.425, 2.076, 11.288], [-9.738, 6.302, 11.627], [-2.951, 2.792, 11.662], [-4.625, 4.328, 12.077], [-10.331, 4.292, 12.226], [-6.596, 5.329, 12.179], [-11.302, 2.375, 12.63], [-1.657, 0.014, 12.656], [-8.315, 4.14, 13.155], [-9.618, 1.044, 13.433], [-7.493, 2.093, 13.581], [-1.791, 2.067, 13.634], [-3.346, 5.461, 13.556], [-0.088, 5.361, 13.664], [-5.443, 3.18, 13.839], [-6.651, 0.036, 13.98], [-1.738, 4.112, 14.493], [-3.818, 1.917, 14.703], [-8.301, 5.449, 14.947], [-4.622, 6.523, 15.156], [-10.395, 6.52, 15.196], [-0.935, 0.971, 15.427], [-5.441, 4.477, 15.673], [-7.531, 2.234, 15.838], [-2.574, 6.365, 16.315], [-3.82, 3.223, 16.553], [-9.168, 0.987, 16.739], [-7.512, 4.308, 16.744], [-1.763, 4.307, 16.758], [-5.867, 0.959, 16.737], [-11.22, 5.391, 16.969], [-0.942, 2.253, 17.215], [-7.503, 6.365, 17.643], [-9.603, 4.15, 17.856], [-2.575, 0.967, 18.119], [-10.412, 2.092, 18.333], [-4.628, 2.084, 18.327], [-6.696, 3.196, 18.544], [-11.214, 6.69, 18.819], [-1.764, 4.479, 19.027], [-8.347, 1.904, 19.412], [-9.606, 5.444, 19.694], [-3.385, 3.229, 19.923], [-1.752, 6.538, 19.942], [-7.521, 6.518, 19.894], [-0.105, 3.202, 19.943], [-5.457, 0.942, 20.083], [-6.706, 4.455, 20.348], [-1.742, 1.955, 20.858], [-3.821, 6.369, 20.986], [-8.361, 3.169, 21.21], [-4.64, 4.323, 21.486], [-10.409, 4.321, 21.518], [-0.946, 5.426, 21.782], [-5.439, 2.265, 21.922]]}}], "notes_on_the_results": {"notes": ["the search could add or remove atoms at the chemical potentials given, as if from a reservoir, and the interface energy includes what that gained; had the two crystals been their only source, with pure elements left over, the same cells would give 0.82 J/m², or less if those elements reacted in turn"]}, "run_times": ["structure search with the learned potential PET-MAD, 2 runs (157 to 159 atoms): 805 to 972 s each on 16 vCPUs (AMD EPYC).", "r²SCAN relaxation in our DFT code, 2 runs (157 to 159 atoms): 134 to 144 s each on 16 vCPUs (Intel Xeon).", "r²SCAN single point in our DFT code (157 atoms): 626 s on 16 vCPUs (Intel Xeon).", "r²SCAN single point in our DFT code (159 atoms): 104 s on 16 vCPUs (Intel Xeon)."]}